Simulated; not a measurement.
{"formula": "AmSe2Br2", "space_group": "C2/m", "property": "relaxed structure and formation energy", "method": {"name": "r²SCAN+rVV10", "program": "dft", "known_error": "On compounds of Pa to Cm in our tests, with or without rVV10, it missed over 50 measured formation enthalpies by 0.07 to 0.08 eV per atom and 147 volumes by 2.2% on average."}, "notes": ["DFT took every step of the relaxation. No distortion of lower symmetry was looked for, except any that an order of spins or orbitals brings, so the crystal may be unstable against one.", "The values with spin–orbit coupling rest on a further run, with no atom moved and the spins started along c. All the others leave it out. With Pa to Cm we haven't tested the coupling's effect on the formation energy against measurement, and it can differ much between functionals and between programs.", "The hull is built from a list of measured and predicted phases of these elements, in the same method. Most of those were relaxed by a learned potential and then loosely by DFT, which in a few left the potential's cell as it was.", "In our tests the cohesive energies of Th to Cm missed by up to 1 eV per atom.", "The density takes Am's mass number as 243.", "The states at the Fermi level are averaged over about 0.1 eV.", "A label such as Br1 counts that element's sites, in the structure's order.", "Nearly all the compounds of Am from which the hull is built are copies of like elements' compounds, so a missing competing phase is likelier than usual.", "A partly filled 5f shell has several states in r²SCAN, and a calculation can end in one that is up to 0.1 eV per atom above the lowest, with another gap and another ranking of the magnetic orders. In our tests against measurement, r²SCAN bound trivalent americium too weakly, by about 0.8 eV for each Am atom, and tetravalent by 0.4. So it can make americium divalent where it really isn't.", "The moments on americium are the spins alone, without the orbital moment. In trivalent americium, the usual kind, the orbital moment cancels the spin, so americium may really have no moment.", "Americium has no stable isotope, so this crystal is radioactive.", "r²SCAN+rVV10 can give a metal moments that are too large, or that the real one lacks, and can choose the wrong order."], "caution": "Some of these results are doubtful; see the notes after them.", "values": {"formation_energy_eV_per_atom": -1.255, "energy_above_hull_meV_per_atom": 53, "cohesive_energy_eV_per_atom": 3.45, "band_gap_eV": 0.0, "states_at_fermi_level_per_eV_per_atom": 0.6, "unenhanced_sommerfeld_coefficient_mJ_per_K2_per_mol_of_atoms": 1.41, "density_g_per_cm3": 6.32, "volume_Å3_per_atom": 29.45, "magnetic_order": "ferromagnetic", "kind_of_order_is_decided_in_this_method": false, "net_moment_μB_per_formula_unit": 6.28, "formation_energy_with_spin_orbit_eV_per_atom": -1.251, "band_gap_with_spin_orbit_eV": 0.0, "dimensions_of_bonding": 3, "is_polar": false, "nearest_neighbours_Å": {"Se–Se": 2.35, "Am–Br": 2.95}, "neighbours": {"Am": "5 Br at 2.95 to 3.09 Å and 4 Se (2 at 3.12 and 2 at 3.13 Å)", "Se": "3 Se (1 at 2.35, 1 at 2.80 and 1 at 2.88 Å) and 2 Am at 3.12 and 3.13 Å", "Br1": "2 Am at 2.95 and 3.03 Å (107° apart)", "Br2": "3 Am (2 at 3.02 and 1 at 3.09 Å)"}, "lowest_mixture_of_other_formulas": [{"formula": "Am2Br5", "space_group": "P2_1/m", "share_of_atoms": 0.56, "formation_energy_eV_per_atom": -1.994, "structure_is_by_analogy": true}, {"formula": "Se", "share_of_atoms": 0.32}, {"formula": "AmSe2", "space_group": "P2_1/c", "share_of_atoms": 0.12, "formation_energy_eV_per_atom": -1.591, "structure_is_by_analogy": true}], "energy_above_that_mixture_meV_per_atom": 53}, "structure": {"cell": {"a": 14.429, "b": 5.68, "c": 9.079, "beta": 127.66}, "sites": [["Am", "4i", 0.0819, 0, 0.3361], ["Se", "8j", 0.0953, 0.2535, 0.0433], ["Br", "4i", 0.1418, 0, 0.7199], ["Br", "4i", 0.3474, 0, 0.528]], "relaxed_in": "r²SCAN+rVV10", "before_relaxation": {"source": "a guess, made by putting other elements into another crystal's structure, with its cell estimated from like compounds, by learned potentials and a fit to DFT's volumes", "space_group": "P-1", "cell": {"a": 7.251, "b": 7.479, "c": 8.124, "alpha": 68.15, "beta": 68.12, "gamma": 61.07}, "sites": [["Am", "2i", 0.1462, 0.2076, 0], ["Se", "2i", 0.0659, 0.5822, 0.6976], ["Se", "2i", 0.2467, 0.4694, 0.1152], ["Br", "2i", 0.1729, 0.9795, 0.7672], ["Br", "2i", 0.4112, 0.8515, 0.2328]]}}, "notes_on_the_results": {"notes": ["The crystal's relaxation began in space group P-1 with 10 atoms in the primitive cell, and ended within 0.03 Å of the higher symmetry of space group C2/m.", "Through its 4 Se and 5 Br, Am shares a face with 1 Am, edges with 3 Am, and corners with 2 Am.", "The crystal's strongest bonds, judged by their lengths, formed layers before its relaxation, and now form a three-dimensional network. A bond that joins them, Se–Se, has shortened from 4.70 to 2.80 Å.", "The formation energy is relative to double hcp Am (antiferromagnetic in r²SCAN+rVV10, unlike the real metal), trigonal Se and solid Br₂.", "Another structure of this formula, one built by analogy with a form of USe₂Br₂, in space group P-1, lies 45 meV per atom above the crystal.", "The magnetic order is undecided, since the runs disagree on how the lowest states rank.", "r²SCAN puts the filled 5f levels of americium too high and the empty ones too low, which can close a gap, and then makes its magnetic order unreliable. Such salts are usually insulators, so the real crystal may well have a gap."]}, "run_times": {"relaxation_and_ground_state": ["r²SCAN+rVV10 single point, 42 runs (spin-polarised): from 19 s (10 atoms, 120 k-points, light settings) to 4.0 min (40 atoms, 36 k-points, light settings) on 16 vCPUs, summing to 49 min.", "r²SCAN+rVV10 relaxation, 7 runs (spin-polarised): from 2.7 min (10 atoms, 5×5×5 k-mesh, 2 steps) to 98 min (20 atoms, 147 k-points, 32 steps) on 16 vCPUs, summing to 2.2 h.", "r²SCAN+rVV10 single point with band energies (10 atoms, 336 k-points, bands at 404 k-points, spin-polarised): 4.2 min on 16 vCPUs (Intel Xeon).", "r²SCAN+rVV10 single point with density of states (10 atoms, 80 k-points, 640-point k-mesh for the density of states, spin-polarised): 79 s on 16 vCPUs (Intel Xeon).", "r²SCAN+rVV10+SOC single point with density of states (10 atoms, 80 k-points, 640-point k-mesh for the density of states): 12 min on 16 vCPUs (Intel Xeon).", "Together these used 53 vCPU-hours."]}}